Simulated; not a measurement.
{"property": "capture of carriers at a defect's level", "host": "bixbyite In₂O₃", "formula": "In2O3", "space_group": "Ia-3", "defect": "Al on a site of In next to N on a site of O", "symbol": "Al_In–N_O", "level": "(+2/+1)", "lies_on": "site 2 of In's 2 kinds (6 O at a mean 2.19 Å in the crystal)", "series": ["Capture at the levels of Al_In–N_O in bixbyite In₂O₃", "Capture at the (+2/+1) level of Al_In in bixbyite In₂O₃, alone and with a neighbouring defect", "Capture at the (+2/+1) level of N_O in bixbyite In₂O₃, alone and with a neighbouring defect"], "method": "Every value is calculated by DFT, and not measured, in our plane-wave PAW DFT code. Each is under its method's name: the screened hybrid HSE06; DD-r²SCAN, which is r²SCAN with a share of 1/ε∞ = 0.232 of unscreened exact exchange; the middle-range hybrid HISS; or plain r²SCAN, whose gap is too narrow. The cell has 160 sites, on r²SCAN's lattice, with one mean-value k-point and smooth cutoffs centred on 510 eV (HSE06 and HISS) and 540 eV (DD-r²SCAN and r²SCAN). Each charge's start came from a search of many sites, shapes and spins in r²SCAN and HSE06, on an earlier build. HSE06 relaxed those starts. To find two states that a downhill path joins, one charge's structure is then given the other charge and relaxed. Each method relaxed both states at those spins, and followed each along the line through the minima, with closed shells kept unpolarised. Lower electronic states were searched for at both minima's structures, and not at the other points. The points take a looser SCF tolerance than the default, which moved a test's energy by under 0.2 meV. Where the carrier leaves its orbital on the defect, the difference of the two curves is extended as a straight line. Levels have Kumagai and Oba's correction (Phys. Rev. B 89, 195205), and count from that method's own band edges. The ions beyond the cell are added, as a second vibration that a point charge displaces, to the relaxation energies, Huang–Rhys factors, light, barriers and cross-sections. Cross-sections follow Alkauskas, Yan and Van de Walle (Phys. Rev. B 90, 075202), on each method's anharmonic curves. All take HSE06's electron–phonon coupling with the bands within 26 meV of the edge, uncorrected for the cell's charge, and a point charge's Sommerfeld factor at HSE06's harmonic mean mass. That analysis is by our own code. There is no spin–orbit coupling, dispersion term, vibrational entropy or narrowing of the gap by vibrations.", "lab_check": {"result": "This kind missed most of the marks that were set before it was compared with measurements. Only its levels passed. The figures are HSE06's, mostly for Si, Ge and GaN, and no gate oxide or silicon nitride was checked.", "levels": "Passed in HSE06 and DD-r²SCAN, and missed in the other two. 55 of 57 were found, and missed by 0.13 eV on average (10% of the gap), and by up to 0.67. DD-r²SCAN's missed by 0.13, HISS's by 0.18 and r²SCAN's by 0.28. Differences within a host missed by 0.14 eV, which is 90% of their mean size, though those over 0.2 eV had the right sign in 93% of pairs. The only three in oxides (Ga₂O₃ and ZnO) were all about 0.4 eV too shallow (34 to 71% of their depth). HSE06's gaps of GaN and AlN are 8% too narrow, and the other hybrids' 5 to 16% too wide. Oxides' gaps may be further off.", "relaxation_energies": "Missed. 20 were too large by 0.17 eV on average (53% of the measured mean), as an offset and not a factor, and the other hybrids' were larger still. In GaN about 0.07 eV of that comes from how the measured ones are defined. Changes within a host were good to 28%, and those over 0.1 eV had the right sign in 96% of pairs. Ten phonon energies were 37% too low, largely as they leave out the ions beyond the cell.", "light": "Missed. All 16 energies were too low, by 0.45 eV on average (17%; DD-r²SCAN's missed by 12% and HISS's by 11%) and by up to 1.3 in ZnO, though changes over 0.2 eV within a host all had the right sign. Ten widths in GaN were within 11% on average, but their order was unreliable.", "cross_sections": "Missed badly. 30 of 44 got a value. The 16 that release under three times their relaxation energy were off by a median factor of 10, and by up to 10⁵. The other 14 were off by a median factor of about 6,000, and by up to 10¹⁰ or more, nearly all too low, as were all 7 at attractive centres.", "barriers": "Missed. The cross-sections' own had a value for only 11, which missed by 0.02 eV on average, or as much as their size. Of the 16 classical barriers on the curves, 8 were under 0.1 eV, and the rest were 0.12 to 2.3 eV. So a high barrier or a small cross-section here doesn't show that the real capture is slow."}, "known_error": "A random sample, of 69 levels of 25 defects, was repeated in HSE06 in a cell about twice as large, at one k-point. In gaps over 2 eV the levels moved by 0.3% of the gap on average, the relaxation energies by 1.5% of their mean and the barriers by 5% of theirs. In narrower gaps those were 1.3%, 7% and 27%, the last mostly in a few cases. Cross-sections typically moved under twofold, but at worst by over 10⁵ (in Ge). By the later, fuller set of those repeats, about one in nine distances between the minima, and one in seven Huang–Rhys factors, moved by 10% or more. Searching 26 crossings in all coordinates changed their barriers by about 20% of their mean, and lowered 5 by over 0.1 eV. In a small cell, VASP's HSE06 repeated 172 sums of the two relaxation energies to 0.3% of their mean in the wider gaps, and to 0.5% in the narrower. In one more it ended in another electronic state, and was 55% higher. A barrier that rests on an extended curve is rough. Searching 61 defects again, with three times the random moves, found a lower state at 7 of their 183 stable charges (4%).", "definitions": "Q is the mass-weighted distance along the straight line from the higher charge's minimum (x = 0) to the lower's (x = 1). A charge's relaxation energy is its energy at the other's structure above its own minimum. Its phonon energy is from the cell's curvature along Q about that minimum, and its Huang–Rhys factor counts the phonons in its relaxation. A barrier on the curves is the least classical energy at which the two states meet, with the carrier at its band's edge. Tunnelling or a crossing off the line can make a real activation energy far lower, and a repulsive centre's field adds to it. Marcus's is (released − λ)²/4λ, for the mean relaxation energy λ, where the two are within twofold. A capture is inverted if it releases more than the final charge's relaxation energy. Light's energies are vertical ones, between the level and that band's edge. They're given where they lie in the gap and both charges keep the carrier on the defect, and don't show that it glows. A width is at half height, for a Gaussian. It takes one vibration along the line for all those in the cell, and so is narrower than they would give wherever soft and stiff ones both take part. A cross-section is for direct capture by many phonons alone, into one final structure, and is the coefficient over √(3kT/m), with the density-of-states mass. It leaves out capture through excited or hydrogen-like states, other vibrations, Auger capture and light, so a real one can be far larger. The carrier is taken to be in its band, though many oxides trap holes by themselves. A host's atom between the sites, with an empty site beside it, has sometimes just swung aside by about 1 Å, with its bonds whole. A small v is a vacancy.", "notes_with_values_in_HSE06_unless_they_name_another_method": ["In this host HSE06 traps a hole with no defect, about 0.12 eV from its band's edge. So a defect binds one only by as much as its level is deeper than that.", "Some of these results are doubtful; see the notes after them."], "band_gap_eV": {"HSE06": 2.6, "DD-r²SCAN": 3.52, "HISS": 3.55, "r²SCAN": 1.67}, "level_above_valence_band_eV": {"HSE06": 1.95, "DD-r²SCAN": 2.52, "HISS": 2.61, "r²SCAN": 1.09}, "distance_between_the_minima_u½Å": {"HSE06": 4.7, "DD-r²SCAN": 4.84, "HISS": 4.94, "r²SCAN": 4.46}, "longest_move_of_an_atom_Å": {"HSE06": 0.57, "DD-r²SCAN": 0.6, "HISS": 0.6, "r²SCAN": 0.55}, "part_of_each_relaxation_energy_from_ions_beyond_the_cell_eV": 0.22, "states": [{"charge": 2, "net_spin_μB": 1, "structure_in_HSE06": "One Al lies 0.46 Å from a 6-fold site of In, with 4 O at 1.85 to 1.96 Å and 1 N at 1.91 Å. One N lies between the sites, with 1 O at 1.36 Å, 1 Al at 1.91 Å and 1 In at 2.53 Å. A 4-fold site of O is empty, 2.45 Å from the Al and 1.19 Å from the N. Those two atoms are 1.91 Å apart.", "relaxation_energy_eV": {"HSE06": 1.5, "DD-r²SCAN": 1.61, "HISS": 1.73, "r²SCAN": 1.23}, "phonon_energy_meV": {"HSE06": 23, "DD-r²SCAN": 24, "HISS": 24, "r²SCAN": 23}, "Huang_Rhys_factor": {"HSE06": 58.0, "DD-r²SCAN": 62.0, "HISS": 66.0, "r²SCAN": 47.0}}, {"charge": 1, "net_spin_μB": 0, "structure_in_HSE06": "One Al lies on a 6-fold site of In, with 1 N at 1.93 Å and 5 O at 1.94 to 2.01 Å. One N lies 0.68 Å from a 4-fold site of O, with 1 O at 1.55 Å, 1 Al at 1.93 Å and 2 In at 2.29 to 2.30 Å. Those two atoms are 1.93 Å apart. Of the host's other atoms, these have drawn apart: O–In from 2.23 to 2.99 Å.", "relaxation_is_a_rough_one_from_an_extended_curve_in": "r²SCAN", "relaxation_energy_eV": {"HSE06": 1.45, "DD-r²SCAN": 1.57, "HISS": 1.63, "r²SCAN": 1.32}, "phonon_energy_meV": {"HSE06": 32, "DD-r²SCAN": 32, "HISS": 32, "r²SCAN": 31}, "Huang_Rhys_factor": {"HSE06": 42.0, "DD-r²SCAN": 45.0, "HISS": 48.0, "r²SCAN": 38.0}}], "electron_capture": {"reaction": "Al_In–N_O(+2) + e⁻ → Al_In–N_O(+1)", "centre": "attractive", "energy_released_eV": {"HSE06": 0.66, "DD-r²SCAN": 1.0, "HISS": 0.93, "r²SCAN": 0.58}, "barrier_on_the_curves_eV": {"DD-r²SCAN": 0.08}, "Marcus's_barrier_eV": {"HSE06": 0.11, "DD-r²SCAN": 0.05, "HISS": 0.08, "r²SCAN": 0.1}, "absorbed_light_that_frees_the_carrier_eV": {"HSE06": 2.16, "DD-r²SCAN": 2.61, "HISS": 2.67}, "doubts_on_the_cross_section": "With the coupling at Al_In–N_O(+2) instead, HSE06 gives 1.9e-18 cm². An attractive centre often captures much faster through its hydrogen-like states.", "direct_multiphonon_cross_section_at_300_K_cm²": {"HSE06": 3.9e-17, "DD-r²SCAN": 1.1e-15, "HISS": 3.8e-16, "r²SCAN": 5.2e-17}, "its_range_among_the_hybrids_in_decades": 1.5, "in_HSE06": {"coupling_eV_per_u½Å": 0.0075, "coupling_taken_at": "Al_In–N_O(+1)", "Sommerfeld_factor_at_300_K": 14.0, "coefficient_at_300_K_cm³_per_s": 9.7e-10, "cross_section_cm²": {"150 K": 1.8e-18, "450 K": 1.2e-16}, "its_activation_energy_near_300_K_eV": 0.09}}, "hole_capture": {"reaction": "Al_In–N_O(+1) + h⁺ → Al_In–N_O(+2)", "centre": "repulsive", "energy_released_eV": {"HSE06": 1.95, "DD-r²SCAN": 2.52, "HISS": 2.61, "r²SCAN": 1.09}, "barrier_on_the_curves_eV": {"HSE06": 0.06, "r²SCAN": 0.01}, "Marcus's_barrier_eV": {"HSE06": 0.04, "DD-r²SCAN": 0.14, "HISS": 0.13, "r²SCAN": 0.01}, "emitted_light_eV": {"HSE06": 0.44, "DD-r²SCAN": 0.91, "HISS": 0.88}, "its_width_at_0_K_eV": {"DD-r²SCAN": 0.47, "HISS": 0.49}, "doubts_on_the_cross_section": "A point charge overstates the repulsion of so heavy or weakly screened a carrier.", "direct_multiphonon_cross_section_at_300_K_cm²": {"HSE06": 2.7e-22, "DD-r²SCAN": 2.4e-24, "HISS": 6.2e-24, "r²SCAN": 1.1e-21}, "its_range_among_the_hybrids_in_decades": 2.1, "in_HSE06": {"coupling_eV_per_u½Å": 0.0018, "coupling_taken_at": "Al_In–N_O(+2)", "Sommerfeld_factor_at_300_K": 3.1e-06, "coefficient_at_300_K_cm³_per_s": 1.4e-15, "cross_section_cm²": {"150 K": 4e-24, "450 K": 2.1e-21}, "its_activation_energy_near_300_K_eV": 0.14}}, "agreement_between_methods": {"the_level_lies": {"in the gap's upper half": "HSE06, DD-r²SCAN, HISS and r²SCAN"}, "the_lower_barrier_on_the_curves_is": {"the hole's": "HSE06 and r²SCAN", "the electron's": "DD-r²SCAN and HISS"}, "the_electron's_capture_is": {"not inverted": "HSE06, DD-r²SCAN, HISS and r²SCAN"}, "the_hole's_capture_is": {"inverted": "HSE06, DD-r²SCAN and HISS", "not inverted": "r²SCAN"}, "range_of_λ_among_the_hybrids_as_percent_of_its_mean": 13}, "atoms_in_HSE06": {"orbital_that_takes_the_carrier": "By Löwdin's projections at x = 0.4 and one k-point, which can make like atoms differ, it has 57% on N1 (mostly p), 18% on O1 (mostly p) and 6% on In3 (mostly p), and 1% on the half of the atoms that is furthest from the defect.", "bonds_and_near_distances_that_change_most_Å_from_+2_to_+1": ["In3–N1 3.042 → 2.298", "O1–Al1 2.493 → 2.010", "In1–N1 2.528 → 2.291", "O1–N1 1.358 → 1.550", "O1–In4 2.279 → 2.423", "In3–O9 2.132 → 2.271"], "columns": "atom | place at x = 0, in Å from the defect's middle | move to x = 1, in Å | moments at x = 0 and 1, in μB | Bader charges likewise", "nearest_atoms": ["Al1 | -1.29 -0.32 0.46 | 0.28 0.01 0.01 | 0.03 0.00 | 2.55 2.57", "N1 | 0.59 -0.30 0.14 | 0.18 0.49 -0.22 | 0.63 0.00 | -0.67 -1.09", "O1 | 0.97 -1.08 1.19 | -0.14 0.23 -0.12 | 0.22 0.00 | -0.84 -1.02", "O2 | -1.95 1.00 -0.65 | 0.00 -0.03 0.02 | 0.00 0.00 | -1.44 -1.42", "O3 | -1.92 -1.65 1.60 | 0.05 0.01 0.02 | 0.00 0.00 | -1.44 -1.41", "O4 | -1.59 0.90 1.94 | 0.05 0.01 0.01 | 0.00 0.00 | -1.42 -1.41", "O5 | -1.65 -1.60 -0.98 | 0.09 0.00 0.03 | 0.02 0.00 | -1.41 -1.41", "In1 | 2.02 -0.44 -1.93 | -0.03 0.02 0.03 | 0.01 0.00 | 1.93 1.92", "In2 | -0.58 1.90 -2.10 | 0.00 -0.03 0.04 | 0.00 0.00 | 1.94 1.94", "In3 | 2.18 2.29 0.26 | -0.16 -0.19 -0.03 | 0.02 0.00 | 1.94 1.92", "O6 | 0.65 3.18 -0.98 | -0.04 0.06 -0.04 | 0.01 0.00 | -1.30 -1.30", "O7 | 1.04 1.03 -3.21 | -0.01 0.03 -0.03 | 0.00 0.00 | -1.30 -1.31", "O8 | 3.36 0.99 -1.00 | 0.10 -0.03 -0.03 | 0.00 0.00 | -1.30 -1.31", "In4 | 2.17 -2.98 0.80 | -0.07 0.08 0.00 | 0.01 0.00 | 1.98 1.97", "O9 | 3.42 3.79 -0.61 | -0.04 -0.06 0.03 | 0.00 0.00 | -1.31 -1.31"]}, "curves_in_HSE06": {"columns": "x | Q in u½Å | the cell's energy in eV above its own minimum, of Al_In–N_O(+2) | of Al_In–N_O(+1). Brackets mark a point that the curve leaves out, as one charge's electrons are changing their state there or before it, and a dash one that wasn't obtained.", "points": ["-1.30 | -6.10 | 2.556 | (4.061)", "-0.95 | -4.45 | 1.393 | (2.991)", "-0.63 | -2.96 | 0.609 | (2.246)", "-0.32 | -1.51 | 0.155 | (1.709)", "0.00 | 0.00 | 0.000 | 1.232", "0.20 | 0.94 | 0.055 | 0.911", "0.40 | 1.88 | 0.212 | 0.581", "0.60 | 2.82 | 0.465 | 0.297", "0.80 | 3.76 | 0.815 | 0.087", "1.00 | 4.70 | 1.279 | 0.000", "1.27 | 5.95 | 2.134 | 0.232", "1.41 | 6.64 | (2.785) | 0.645", "1.57 | 7.38 | – | 1.457", "1.71 | 8.06 | – | 2.665"]}, "host_crystal": {"primitive_cell_Å": ["5.0785 5.0785 5.0785", "5.0785 -5.0785 -5.0785", "-5.0785 5.0785 -5.0785"], "supercell_matrix": [[-1, 1, 0], [-1, -1, -2], [-1, -2, -1]], "nearest_image_Å": 14.4, "means_over_directions_in_r²SCAN": {"optical_permittivity": 4.31, "static_permittivity": 10.5, "mean_longitudinal_optical_phonon_meV": 70}, "masses_of_one_band_and_valley_in_HSE06": {"electron": {"density_of_states": 0.22, "harmonic_mean": 0.22}, "hole": {"density_of_states": 5.0, "harmonic_mean": 4.4}}}, "notes_on_the_results": {"notes_with_values_in_HSE06_unless_they_name_another_method": ["In Al_In–N_O(+2), N has left its site.", "At the other charge's structure Al_In–N_O(+1) has a lower electronic state than the one whose values are given: by 0.40 eV in HSE06 (net spin 0 μB), 0.43 eV in DD-r²SCAN (net spin 0 μB) and 0.36 eV in HISS (net spin 2 μB).", "In DD-r²SCAN an atom moves by over 0.6 Å, so one straight vibration describes the change only roughly."]}, "run_times": ["HSE06 relaxation and search for lower electronic states in our DFT code, 3 runs (160 atoms): 25 to 36 s each on one H100.", "HSE06 in our DFT code: both charges' relaxations, the points of both curves, and the searches for lower electronic states (160 atoms): 240 s on one H100.", "HSE06 relaxation of the perfect supercell, and band edges in the primitive cell, in our DFT code (160 atoms): 18 s on one H200.", "HSE06 electron–phonon couplings with the band edges in our DFT code (160 atoms): 244 s on one H100.", "DD-r²SCAN in our DFT code: both charges' relaxations, the points of both curves, and the searches for lower electronic states (160 atoms): 374 s on one H100.", "DD-r²SCAN relaxation of the perfect supercell, and band edges in the primitive cell, in our DFT code (160 atoms): 17 s on one H100.", "HISS in our DFT code: both charges' relaxations, the points of both curves, and the searches for lower electronic states (160 atoms): 366 s on one H100.", "HISS relaxation of the perfect supercell, and band edges in the primitive cell, in our DFT code (160 atoms): 38 s on one H200.", "r²SCAN in our DFT code: both charges' relaxations, the points of both curves, and the searches for lower electronic states (160 atoms): 1,102 s on 32 vCPUs (Intel Xeon 6975P-C).", "r²SCAN relaxation of the perfect supercell, and band edges in the primitive cell, in our DFT code (160 atoms): 28 s on 32 vCPUs (AMD EPYC)."]}